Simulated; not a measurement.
{"formula": "C8H10K4O13", "space_group": "C2", "property": "second-order optical susceptibility", "method": {"name": "r²SCAN perturbation theory to third order, for the electrons at low frequency with the ions held, on the structure from r²SCAN+rVV10", "program": "The DFT code, with our own scripts for the figures over directions", "known_error": "In our tests on 17 crystals with gaps over 1.5 eV in r²SCAN, a main entry was typically 15% from the one measured with infrared light and at worst 3 times it, in NaNO₂, and small entries were far rougher."}, "notes": ["The response has local fields but no excitons, and keeps r²SCAN's own gap, which is about 5.0 eV on its k-mesh, though a mesh can miss the band edges.", "d is half of χ⁽²⁾, in Voigt's notation with x along a, y along b and z normal to both. Symmetry, and Kleinman's at low frequency, gives the entries that aren't listed, and all change sign in the inverted crystal.", "A powder's d is Kurtz and Perry's root mean square over orientations, which ignores phase matching. The largest d is a size, without its sign.", "Miller's ratio is the powder's d over the cube of the mean linear susceptibility.", "The groups that contain hydrogen are held in one orientation here. In a real crystal such groups often turn or are disordered, which can average their share of the effect away.", "The remaining notes are on the crystal's structure and ground state.", "The gap in r²SCAN+rVV10 is typically 20 to 30% too narrow, by our tests."], "caution": "Some of these results are doubtful; see the notes after them.", "values": {"powder_d_pm_per_V": 0.17, "largest_d_with_pump_and_harmonic_polarised_alike_pm_per_V": 0.23, "light_polarised_for_that_d": "at θ = 57° from z and φ = 39° from x", "d_pm_per_V": {"d14": -0.19, "d22": 0.13, "d16": -0.06, "d23": 0.01}, "refractive_indices_for_light_polarised": {"at θ = 21° from z and φ = 0° from x": 1.508, "at θ = 69° from z and φ = 180° from x": 1.548, "along b": 1.551}, "miller_ratio_pm_per_V": 0.069}, "structure": {"cell": {"a": 15.364, "b": 4.975, "c": 12.489, "beta": 127.84}, "sites": [["K", "4c", 0.1203, 0, 0.3873], ["K", "4c", 0.16, 0.4742, 0.1581], ["H", "4c", 0.0266, 0.9735, 0.9642], ["H", "4c", 0.0163, 0.4726, 0.599], ["H", "4c", 0.1123, 0.9523, 0.6303], ["H", "4c", 0.1424, 0.2594, 0.8114], ["H", "4c", 0.2048, 0.947, 0.0246], ["C", "4c", 0.0582, 0.5706, 0.8336], ["C", "4c", 0.0948, 0.5778, 0.669], ["C", "4c", 0.1417, 0.4799, 0.8114], ["C", "4c", 0.1687, 0.5019, 0.6299], ["O", "2a", 0, 0.0955, 0], ["O", "4c", 0.0379, 0.4811, 0.2478], ["O", "4c", 0.0762, 0.8583, 0.6625], ["O", "4c", 0.0896, 0.7352, 0.9283], ["O", "4c", 0.1816, 0.2556, 0.6205], ["O", "4c", 0.2108, 0.6902, 0.6089], ["O", "4c", 0.2485, 0.5857, 0.9072]], "relaxed_in": "r²SCAN+rVV10", "starting_structure": "a measured one from the Crystallography Open Database"}, "ground_state": {"method": "r²SCAN+rVV10", "program": "dft", "energy_above_hull_meV_per_atom": 124, "magnetic_order": "none"}, "notes_on_the_results": {"notes": ["A polar vibration, at 30 cm⁻¹, is too near zero to tell whether the crystal would distort."]}, "run_times": {"this_property": ["r²SCAN DFPT Raman tensors and χ⁽²⁾ with their ground state (35 atoms, 10 k-points, 30-point k-mesh for the density and further k-points of its own for the field's response): 6 s on one H100 GPU."]}}